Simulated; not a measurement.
{"what": "Modifying a surface, as before an etch: added HCl, on Ge(110), with one H on each top Ge atom", "coverage": "6 HCl molecules in the cell, which is 4.4 per nm², or 1 for each (1×1) cell of the unreconstructed face", "series": "The coverage changes, through 1, 2, 3, 4 and 6 in the cell.", "method": "Plane-wave PAW DFT in our DFT code, with a smooth cutoff centred on 570 eV, a Γ-centred 3×3 mesh, a dipole correction, and Gaussian smearing of 0.02 eV, extrapolated to zero. Slabs and gases were relaxed in r²SCAN+rVV10. RPBE, rev-vdW-DF2 and HSE06 are single points on the r²SCAN+rVV10 structures and lattice, and of those only rev-vdW-DF2 has dispersion. The cell keeps the untreated lattice, so a modified layer can be strained. Energies have no zero-point, thermal or spin–orbit terms, and none is a barrier. Each slab's energy had a search for lower electronic states, spin-polarised ones included (a lighter one in HSE06). Each gas is the lowest of a few shapes, in each functional's own lowest spin, which needn't be the measured ground state.", "starting_surface": "Ge₆₀H₂₄, over 135.8 Å². The slab was cut from the bulk crystal, with 5 atomic layers and an H-capped back. The lowest layer and its H are held.", "search": "Basin hopping with short anneals, on the learned potentials PET-MAD-XS and PET-MAD-S (1.6), which have no spin, tried 17,526 structures, with the added atoms on the surface, in its bonds and beneath it. From the lowest, 200 more were tried on another learned potential. The lowest structures on like materials, with other added elements and at a lower coverage (with whole molecules added) were also tried here, first on a learned potential. The structure shown was missed by this coverage's own search, and made by adding whole molecules to a lower coverage's lowest. The surface's own atoms could move, but none was added or lost. A structure didn't count if a molecule had come off (but for a hydride that hydrogen bonds hold), if two like added atoms had bonded, if one lay among the held atoms, or if it stood over 6 Å above the starting top. DFT calculated 24 of them and relaxed 23, with PET-MAD-S choosing the optimiser's steps. The lowest in this cell needn't be the real surface's form, nor one that it can reach.", "known_errors": "This kind's check against measurements passed for structures, and missed for energies and levels. In r²SCAN+rVV10, 25 bond lengths of adatoms on metals, Si and Ge were off by a mean 1.3% (0.03 Å), and the commonest site was right in all 30 layers, though for I on Ni(100) the lowest structure was a rebuilt one, and not the measured overlayer. It overbound H, O, Cl and I on metals by a mean 12% of the bond to the free atom (0.41 eV in 14 cases, against a mark of 8%), and by 28% in the four with a halogen. On those 14, rev-vdW-DF2 erred by 12% and RPBE by 5%. They take the lowest calculated coverage, which can be below the measured one. In r²SCAN+rVV10, eight changes of a work function, ionisation energy or electron affinity were off by a mean 38% (0.51 eV, against a mark of 25%), and 11 of 12 measured signs were right. The largest error was 87% (2.6 eV), for O on diamond, where the search found a rebuilt layer that the real surface needn't have. No binding energy was checked on a semiconductor. Against nine measured enthalpies of reactions among main-group gases, the bare electronic energies were off by a mean 2% (0.16 eV) in r²SCAN+rVV10, 8% in RPBE, 5% in rev-vdW-DF2 and 2% in HSE06. Against four of tungsten's fluorides, which also lack spin–orbit coupling, r²SCAN+rVV10 overbound by a mean 7% (0.9 eV). Removal energies haven't been checked against measurements, and aren't etch rates. They can jump by several eV between coverages, with how well the hole heals. Of about 1,600 whose remaining atoms another calculation also reached, a fifth were over 10% lower with the rest in its lowest known form. RPBE's removal energies can be far below the others'. In one test each on Si, TiN and HfO₂, relaxing the slabs in RPBE at its own volume raised them by 1, 5 and 19% (up to 0.65 eV), which closed under a fifth of that difference. A second search, twice as hard and from another seed, ended over 0.05 eV a cell above or below the first in 3 of 78 plain overlayers, and in 33 of 76 rebuilt layers. Those 33 differed by a median 3% of the mean reaction energy (0.04 eV), and four by over 10%. On the same structures and one k-point, VASP differed from our DFT code by a mean 0.7% in both 173 reaction energies (0.01 eV) and 100 removal energies (0.03 eV). Lower structures can still have been missed. A rebuilt layer's shift of levels depends on the structure that its search ended in, which all the methods share. In 76 such layers a second search moved it by a mean 22% (0.24 eV) in r²SCAN+rVV10, and by up to 2 eV, with a change of sign. It moved 78 plain overlayers' shifts by a mean 4%, and seven of those by 0.05 to 0.5 eV.", "lowest_structure_in_r²SCAN+rVV10": "Back bonds broken in the cell: 3. Added atoms that lie beneath a neighbour, other than H on N, O or a halogen: 0. Atoms other than H, N, O, S and halogens that lie over 1.2 Å from the starting places that they best match: 2 Ge (up to 4.9 Å; 2 lifted by over 1.5 Å, and at most 3.9). Still whole: 3 of the 6 HCl.", "reaction_energies_eV (negative is downhill)": [{"reaction": "HCl(g) → HCl(surface, split or whole)", "mean_from_the_starting_surface": {"r²SCAN+rVV10": -0.3, "RPBE": 0.0, "rev-vdW-DF2": -0.28, "HSE06": -0.11}, "methods_on_its_sign": "too near zero to tell", "mean_from_4_to_6_in_the_cell": {"r²SCAN+rVV10": -0.24, "RPBE": 0.02, "rev-vdW-DF2": -0.23, "HSE06": -0.08}}], "taking_off_an_atom": {"about": "The energy to take one atom of the surface into the gas, alone or with ligands from within 5 Å. PET-MAD-S ranked up to 12 unlike atoms that have enough within that reach, mostly with only their own and the nearest others, and DFT relaxed what the easiest of those left behind. That had no further search, so each value is an upper bound on its reaction's energy in this cell. A lone atom was taken from a modified site. Bonds and moves are net changes, since a like atom can drop into the hole. Only these products were tried.", "from_this_surface": [{"leaves_as": "GeH₃(g)", "its_unpaired_electrons_in_r²SCAN+rVV10": 1, "energy_eV": {"r²SCAN+rVV10": 2.57, "RPBE": 2.08, "rev-vdW-DF2": 2.49, "HSE06": 2.45}, "methods_on_the_sign": "they agree", "bonds_cut": {"Ge–Ge": 1, "Ge–H": 2}, "net_bonds_gained_by_the_rest": {"Ge–H": 1}, "its_ligands": "It had 3 of its 3 ligands, but by the net change it left 1 of those behind, and took 1 from other atoms.", "atoms_tried": 11, "largest_move_of_the_rest_Å": 2.09}], "from_the_starting_surface": [{"leaves_as": "GeH(g)", "its_unpaired_electrons_in_r²SCAN+rVV10": 1, "energy_eV": {"r²SCAN+rVV10": 5.27, "RPBE": 4.0, "rev-vdW-DF2": 4.51, "HSE06": 5.09}, "methods_on_the_sign": "they agree", "bonds_cut": {"Ge–Ge": 3}, "net_bonds_gained_by_the_rest": {"Ge–Ge": 2}, "its_ligands": "It had 1 of its 1 ligand already.", "atoms_tried": 2, "largest_move_of_the_rest_Å": 1.29, "doubts": ["Some of these results are doubtful; see the notes after them."], "notes_on_the_results": {"doubts": ["It has little or no gap in r²SCAN+rVV10, and the mesh was chosen for a slab with one."]}}], "gave_no_value": ["GeCl₂", "GeCl₄"]}, "the_modified_layer": {"about": "All in r²SCAN+rVV10, as means over each group. For the surface's own atoms, two numbers are the values before and after the modification. Bonds are judged by distance. A back bond joins two of the starting surface's atoms, other than H and terminal groups, and counts as broken once it's 25% longer or another atom has gone into it. ICOHP (more negative for a stronger covalent bond, and not a bond energy) and the bond order ICOBI come from our DFT code's own, still provisional projection, and compare only between bonds of the same elements. Bader's charges are left out where their basins are in doubt. Löwdin's depend on the projection, and show only trends. The starting surface already has atoms like the added ones, so which count as added, here and in the structure, goes only by matching their places, and differs from the net change. That also counts any contact that has only slipped across our limit for a bond, with hardly a move.", "added_atoms": [{"atoms": "3 Cl, bonded to 1 Ge", "height_over_those_Å": 1.79, "Bader_charge_e": -0.58, "Löwdin_charge_e": -0.27, "Cl–Ge": {"length_Å": 2.219, "range_Å": [2.19, 2.26], "ICOHP_eV": -5.6, "ICOBI": 0.8}}, {"atoms": "3 Cl, bonded to 1 H", "height_over_those_Å": 0.42, "Bader_charge_e": -0.34, "Löwdin_charge_e": -0.19, "Cl–H": {"length_Å": 1.291, "ICOHP_eV": -7.77, "ICOBI": 0.89}}, {"atoms": "4 H, bonded to 1 Ge", "height_over_those_Å": 0.76, "Bader_charge_e": -0.3, "Löwdin_charge_e": -0.03, "H–Ge": {"length_Å": 1.531, "ICOHP_eV": -6.06, "ICOBI": 0.94}}, {"atoms": "2 H, bonded to 1 Cl", "height_over_those_Å": -0.32, "Bader_charge_e": 0.32, "Löwdin_charge_e": 0.25, "H–Cl": {"length_Å": 1.292, "ICOHP_eV": -7.77, "ICOBI": 0.89}}], "net_change_in_the_count_of_H_atoms, by_their_bonds_to_atoms_other_than_H": {"H on Cl": 3, "H on Ge": 3}, "lowest_and_highest_added_atom_over_the_starting_top_Å": [-2.05, 3.63], "mean_distance_to_the_nearest_like_added_atom_Å": {"H": 2.89, "Cl": 4.0}, "the_surface's_atoms": [{"atoms": "3 Ge, bonded to 1 Cl of the added atoms", "rise_Å": -0.09, "Bader_charge_e": [0.31, 0.42], "change_of_Löwdin_charge_e": 0.2, "back_bonds_an_atom": {"before": 3.0, "kept": 3.0}, "kept_back_bonds": {"to": "Ge", "length_Å": [2.433, 2.432], "ICOHP_eV": [-5.32, -5.33], "ICOBI": [0.921, 0.883]}}, {"atoms": "2 Ge, bonded to 1 H of the added atoms", "rise_Å": -0.05, "Bader_charge_e": [0.0, 0.31], "change_of_Löwdin_charge_e": 0.07, "back_bonds_an_atom": {"before": 4.0, "kept": 3.0, "broken": 1.0}, "kept_back_bonds": {"to": "Ge", "length_Å": [2.447, 2.434], "ICOHP_eV": [-5.26, -5.33], "ICOBI": [0.892, 0.906]}}, {"atoms": "2 lifted Ge, bonded to 1 H of the added atoms", "rise_Å": 2.78, "Bader_charge_e": [0.31, 0.84], "change_of_Löwdin_charge_e": 0.15, "back_bonds_an_atom": {"before": 3.0, "kept": 1.5, "broken": 1.5}, "kept_back_bonds": {"to": "Ge", "length_Å": [2.432, 2.414], "ICOHP_eV": [-5.32, -5.4], "ICOBI": [0.921, 0.949]}}], "broken_back_bonds_in_the_cell": 3, "held_by_hydrogen_bonds_alone": {"HCl": 3}}, "levels_eV": {"about": "The edges are the highest filled and lowest empty levels on the mesh, from the vacuum over the top face. The whole slab's are often states of its untreated back, so the upper half's take only levels with a third or more of their weight above about the starting slab's middle, and can jump by 1 eV or more as a level crosses that share. They are a thin slab's, which may be surface states, and aren't the bulk's ionisation energy or electron affinity.", "edges": {"r²SCAN+rVV10": {"before": {"whole_slab": [-4.43, -3.41], "upper_half": [-4.43, -3.41]}, "after": {"whole_slab": [-5.33, -4.19], "upper_half": [-5.33, -4.19]}}, "HSE06": {"before": {"whole_slab": [-4.59, -3.19], "upper_half": [-4.59, -3.19]}, "after": {"whole_slab": [-5.52, -4.0], "upper_half": [-5.52, -4.0]}}}, "rise_of_the_vacuum_level_over_the_held_atoms'_potential": {"r²SCAN+rVV10": 0.86, "RPBE": 0.84, "rev-vdW-DF2": 0.82, "HSE06": 0.89}}, "other_structures": {"others_that_r²SCAN+rVV10_relaxed_to_within_0.01_to_0.2_eV_a_cell": 9, "some_with_other_sites_or_bonds (which needn't be the next lowest)": [{"r²SCAN+rVV10_energy_above_this_one_eV_a_cell": 0.01, "added_atoms": "3 Cl bonded to 1 Ge; 3 Cl bonded to 1 H; 3 H bonded to 1 Cl; 3 H bonded to 1 Ge. Broken bonds of the surface's own: 3."}, {"r²SCAN+rVV10_energy_above_this_one_eV_a_cell": 0.07, "added_atoms": "6 Cl bonded to 1 Ge; 6 H bonded to 1 Ge. Broken bonds of the surface's own: 6."}]}, "structure": {"about": "Relaxed in r²SCAN+rVV10, in Cartesian Å, and without its 48 deepest atoms.", "cell": [[12.0, 0.0, 0.0], [0.0, 11.313, 0.0], [0.0, 0.0, 30.0]], "added": ["H 10.35 1.80 16.08", "Cl 0.49 7.24 14.96", "Cl 3.98 5.98 14.70", "H 5.14 5.42 14.62", "Cl 7.08 3.96 14.23", "H 7.97 4.73 13.68", "Cl 2.05 0.24 12.92", "Cl 8.09 9.73 12.87", "Cl 9.90 5.78 12.85", "H 9.13 2.46 12.40", "H 8.04 3.42 10.46", "H 9.93 0.90 10.40"], "others": ["H 10.56 4.16 15.33", "H 0.55 2.68 15.28", "Ge 11.04 2.73 15.09", "H 11.53 6.67 14.32", "Ge 10.53 2.05 12.84", "H 10.65 0.53 12.70", "H 4.04 9.33 12.49", "H 11.93 9.36 12.49", "H 2.00 6.18 12.46", "H 4.03 3.72 12.45", "H 6.07 6.16 12.42", "H 5.47 0.21 12.41", "H 0.87 4.17 12.27", "H 7.25 1.80 11.71", "Ge 0.20 3.07 11.42", "Ge 5.89 1.21 11.34", "Ge 0.03 8.49 11.24", "Ge 4.00 8.46 11.23", "Ge 2.01 7.08 11.22", "Ge 4.10 2.83 11.20", "Ge 5.98 7.06 11.19", "Ge 2.05 1.52 11.13", "Ge 7.97 8.45 11.10", "Ge 10.02 7.14 11.06", "Ge 0.00 4.22 9.26", "Ge 11.99 9.91 9.24", "Ge 4.00 9.88 9.24", "Ge 2.00 5.65 9.24", "Ge 5.98 0.00 9.23", "Ge 2.00 11.31 9.23", "Ge 4.01 4.25 9.22", "Ge 6.01 5.67 9.19", "Ge 8.00 4.27 9.17", "Ge 9.99 11.30 9.17", "Ge 7.98 9.92 9.16", "Ge 10.01 5.63 9.15"]}, "beyond_DFT": {"method": "The RPA is exact exchange and the random-phase approximation's correlation on PBEsol's orbitals, in our DFT code, as single points without spin on the r²SCAN+rVV10 structures, and rSE adds renormalised single excitations. The slabs have one shifted k-point, or 2×2 where that needed a large correction, and 10 Å or more of vacuum, and the response a cutoff of 200 eV, with our DFT code's own corrections for the mesh and that cutoff. A 2×2 mesh moved three such energies by at most 2%, and six with large corrections by 1 to 22% (about 0.02 eV at most). 400 eV moved three on Si(100) by about 1%. These values haven't been checked against measurements.", "k_mesh": "1×1", "reaction": "HCl(g) → HCl(surface, split or whole)", "mean_from_the_starting_surface_eV": {"RPA": -0.18, "RPA+rSE": -0.31}}, "run_times": ["r²SCAN+rVV10 relaxation of the starting surface in our DFT code, with other functionals' single points (84 atoms): 1,181 s on 16 vCPUs (AMD EPYC).", "r²SCAN+rVV10 relaxations of a gas in our DFT code, with other functionals' single points, 3 runs (2 to 4 atoms): 227 to 582 s each on 8 vCPUs (AMD EPYC).", "relaxations with the treatment undone, on the learned potential PET-MAD-S (1.6): 28 s on 16 vCPUs (AMD EPYC 9755).", "r²SCAN+rVV10 relaxations of the surfaces that products leave behind, in our DFT code, with other functionals' single points, 4 runs (82 to 92 atoms): 1,580 to 10,205 s each on 16 vCPUs (AMD EPYC, AMD EPYC 9755, Intel Xeon Platinum 8488C).", "HSE06 single points in our DFT code, from r²SCAN+rVV10's states, 3 runs (84 to 96 atoms): 74 to 119 s each on one H100.", "a look for atoms to remove, on the learned potential PET-MAD-S (1.6): 17 s on 16 vCPUs (Intel Xeon).", "basin hopping on the learned potentials PET-MAD-XS and PET-MAD-S (1.6), 2 runs (96 atoms): 2,159 to 2,225 s each on 16 vCPUs (AMD EPYC, Intel Xeon).", "random changes to structures, with no calculation: 7 s on 4 vCPUs (AMD EPYC).", "relaxations with a learned potential, and not DFT, 5 runs (96 atoms): 1 to 17 s each on one shared H100.", "r²SCAN+rVV10 relaxations of a coverage's candidates in our DFT code, with other functionals' single points, 3 runs (96 atoms): 2,210 to 5,999 s each on 16 vCPUs (AMD EPYC, AMD EPYC 9755).", "the RPA on PBEsol's orbitals, in our DFT code, 3 runs (2 to 96 atoms): 12 to 80 s each on one H100."]}